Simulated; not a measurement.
{"formula": "K2LiVO4", "space_group": "C2/m", "property": "refractive index and optical absorption", "method": {"name": "r²SCAN by independent particles, moved to HSE06's gap, without excitons, local fields, phonons or spin–orbit coupling", "program": "dft", "known_error": "In our tests on 54 crystals with direct gaps over 1.2 eV, it missed the refractive index measured below the gap by 3% on average, while Abbe numbers were about a quarter too high, and absorption near the edge was often only half the measured."}, "notes": ["The onsets share the error of HSE06's gap. In our tests on 35 oxides of early transition metals to which it gave over 4 eV, HSE06's gap was always wider than the measured one, mostly an edge of absorption, by 1.0 eV on average.", "The remaining notes are on the crystal's structure and ground state.", "In a chromate or an alkali metal's vanadate, the gap in r²SCAN can be too wide, as four were by 15 to 23% in our tests."], "values": {"refractive_index_at_long_wavelengths": 1.75, "electronic_permittivity": 3.08, "refractive_index_at_589_nm": 1.79, "refractive_index_at_589_nm_by_polarisation": {"along b": 1.78, "at 15° from a": 1.78, "at 15° from c": 1.8}, "birefringence_at_long_wavelengths": 0.019, "birefringence_at_589_nm": 0.02, "abbe_number": 33, "onset_of_direct_absorption_at_1_per_μm_eV": 5.73, "onset_above_band_gap_eV": 0.08, "onset_of_direct_absorption_at_10_per_μm_eV": 5.79, "direct_absorption_at_589_nm_per_μm": 0, "efficiency_of_an_ideal_solar_cell_0.5_μm_thick_by_direct_absorption_percent": 0.0}, "structure": {"cell": {"a": 8.368, "b": 7.68, "c": 7.479, "beta": 90.34}, "sites": [["K", "4g", 0, 0.2154, 0], ["K", "4i", 0.299, 0, 0.3245], ["Li", "4h", 0, 0.1765, 0.5], ["V", "4i", 0.2875, 0, 0.7444], ["O", "4i", 0.0975, 0, 0.6567], ["O", "4i", 0.279, 0, 0.9728], ["O", "8j", 0.1123, 0.3193, 0.3282]], "relaxed_in": "r²SCAN", "starting_structure": "a measured one from the Crystallography Open Database"}, "ground_state": {"method": "r²SCAN", "program": "dft", "energy_above_hull_meV_per_atom": 0, "magnetic_order": "none"}, "notes_on_the_results": {"notes": ["Every transition is moved up by 1.27 eV, which makes the least direct gap 5.70 eV, as in HSE06. The band gap in HSE06 is 5.65 eV, and without phonons nothing is absorbed between the two.", "The transition across r²SCAN's least direct gap, at Γ, is forbidden or nearly so: its Kane energy 2|p|²/m is under 0.01 eV. The first transition at that point whose mean Kane energy is 1 eV or more lies 0.27 eV higher. But absorption is strong just above that gap, so the transition across the least direct gap doesn't describe the edge.", "The polarisations' onsets lie close together: their spread, from where one reaches 1 per μm to where all do, is 0.05 eV.", "Up to 13 eV, the mean ε₂, smoothed, has 5 peaks, of which the lowest in energy and the most prominent are 5.8 at 6.1 eV, 4.3 at 7.4 eV, 4.3 at 8.3 eV and 4.2 at 9.0 eV."]}, "run_times": {"this_property": ["HSE06 single point with band energies (16 atoms, 30 k-points, bands at 5 k-points): 20 s on 16 vCPUs (AMD EPYC).", "r²SCAN single point with independent-particle optics, 2 runs (16 atoms, 64 k-points): 24 s (1 k-point for the optics, 39 empty bands) and 4.8 min (61 empty bands) on 4 vCPUs (AMD EPYC).", "Together these used 26 vCPU-minutes."]}}